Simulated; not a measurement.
{"formula": "Mg2FeCuGa4", "space_group": "Amm2", "property": "magnetic moments under pressure", "method": {"name": "r²SCAN, from cells of slightly less and more volume with the shape and atoms relaxed, at 0 K", "program": "dft", "known_error": "In our tests of r²SCAN on three strongly magnetic metals, the net moment's fall with pressure was within 12% of the measured one in two of them, but three times too small in YFe₂, and in 29 crystals whose d ln m/d ln V was 1 or more, another meta-GGA found no magnetic order in half, and typically differed by a factor of two in the rest."}, "notes": ["The remaining notes are on the crystal's structure and ground state.", "r²SCAN puts the magnetic metals Cr, Fe and Co too low in energy beside many of their compounds, so one that has been made can seem unstable, most of all where that element is among its competing phases.", "r²SCAN can give a metal moments that are too large, or that the real one lacks, and can choose the wrong order."], "structure": {"cell": {"a": 6.749, "b": 4.001, "c": 9.488}, "sites": [["Mg", "2a", 0, 0, 0], ["Mg", "2b", 0.5, 0, 0.1427], ["Fe", "2a", 0, 0, 0.2877], ["Cu", "2b", 0.5, 0, 0.8562], ["Ga", "4c", 0.1957, 0, 0.7044], ["Ga", "4c", 0.3042, 0, 0.4337]], "relaxed_in": "r²SCAN", "starting_structure": "a calculated one from the Open Quantum Materials Database"}, "values": {"log_moment_slope_with_log_volume": 1.09, "hydrostatic_bulk_modulus_GPa": 82.8}, "ground_state": {"method": "r²SCAN", "program": "dft", "energy_above_hull_meV_per_atom": 70, "magnetic_order": "antiferromagnetic"}, "notes_on_the_results": {"notes": ["With 2% less and more volume (steps of 0.02 in ln V), and the shape and atoms relaxed, in the same magnetic order, the pressure changes by +1.73 and −1.58 GPa, which is a bulk modulus of 82.8 GPa. Each 1% of volume changes a by 0.29%, b by 0.34% and c by 0.37%.", "The integral of the spin density's size, which is 0.37 μB per atom, changes by −2.21% when squeezed and by +2.15% when stretched, so d ln m/d ln V is 1.09."]}, "run_times": {"this_property": ["r²SCAN relaxation in a fixed cell, 8 runs (16 atoms, 360 k-points, spin-polarised): from 55 s (2 steps) to 2.0 min (4 steps) on 16 vCPUs (Intel Xeon), summing to 12 min."]}}